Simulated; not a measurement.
{"material": "amorphous Hf₈₃Al₁₇ oxide", "family": "amorphous high-κ oxides", "design": {"base": "Hf", "second": "Al", "second_percent": 17, "third": null, "third_percent": 0, "fourth": null, "fourth_percent": 0, "nitrogen": 0}, "nominal_atomic_percent": {"Al": 5.83, "Hf": 28.47, "O": 65.69}, "method": "One cell of this glass, which learned potentials quenched from the melt and DFT then relaxed. One cell's values scatter about the glass's. Springs kept the hot anions from pairing. So fast a quench leaves more disorder than a real glass has, and the composition may really crystallise or unmix. VASP then calculated the cells in r²SCAN+rVV10 at one k-point, without spin. A learned potential proposes how the ions follow a strain or a field, and directions in which it slides are pinned. That can leave one cell's modulus a fifth too high. The moduli are Voigt's averages, an upper bound. Neighbours are counted within 1.32 times the cation's usual distance to its three nearest anions, and their means are over the cations. The mean bond length averages each kind of bond's median. The formation energy is from the elements' crystals and molecules, with no correction. The electrons' responses are plain r²SCAN's. The spectrum is of independent electrons on a finer mesh, with the empty bands raised by HSE06's shift. Tauc's line is fitted where α is 30,000 to 200,000 per cm, and no gap is given where it ends well below the cells' lowest transitions. The index is at 633 nm, from ε∞ in a finite field, with that spectrum's dispersion.", "check_against_measurements": {"summary": "Against measurements on dense films and bulk glasses of oxides and oxynitrides, this method's mean error, and its root-mean-square error in a change, were: density 1% low and 5% (45 cases); Young's modulus 18% low and 21% (29 cases); index 1% high and 3% (34 cases); dielectric constant κ 3% low and 37% (76 cases); Tauc gap 13% low and 23% (31 cases, and 1 with no value). Over amorphous materials of all sorts, they were 1% high and 2% for 50 bond lengths, and 1% high and 13% for 53 coordination numbers. No formation energy or thermal conductivity was compared.", "properties": {"density": {"bar": "met", "least_change_taken_as_resolved": "12%"}, "Young's modulus": {"bar": "missed, with an error in a change of 21% (23% among films), against a bar of 11% and 64% for predicting no change", "least_change_taken_as_resolved": "26%"}, "refractive index": {"bar": "missed, with an error in a change of 4.1% among films, against a bar of 3.5% and 19% for predicting no change", "least_change_taken_as_resolved": "7%"}, "dielectric constant κ": {"bar": "missed, with an error in a change of 37% (45% among films), against a bar of 15% and 90% for predicting no change", "least_change_taken_as_resolved": "57%"}, "Tauc gap": {"bar": "missed, with an error in a change of 23%, against a bar of 9% and 39% for predicting no change", "least_change_taken_as_resolved": "26%"}, "mean bond length": {"bar": "missed, with an error in a change of 2.7% among films, against a bar of 2% and 22% for predicting no change", "least_change_taken_as_resolved": "4%"}, "mean coordination number": {"bar": "missed, with an error in a change of 13% (15% among films), against a bar of 10% and 69% for predicting no change", "least_change_taken_as_resolved": "17%"}}}, "atoms_in_the_cell": {"Al": 6, "Hf": 29, "O": 67}, "density_g_per_cm3": 8.735, "youngs_modulus_gpa": 158.6, "mean_coordination": 6.086, "mean_bond_length_angstrom": 2.069, "formation_energy_ev_per_atom": -3.659, "static_dielectric_constant": 16.693, "refractive_index": 2.042, "tauc_gap_ev": 5.571, "bulk_modulus_gpa": 157.941, "shear_modulus_gpa": 59.506, "electronic_dielectric_constant": 4.059, "hse06_gap_between_levels_at_gamma_ev": 5.525, "failures": [], "structure_from_the_learned_potential": {"cubic_cell_side_angstrom": 10.7, "positions_angstrom": {"Al": [[7.505, 1.915, 3.294], [4.44, 4.057, 6.917], [3.503, 3.06, 3.978], [6.505, 8.959, 10.062], [6.748, 2.147, 7.863], [9.164, 10.162, 1.741]], "Hf": [[6.274, 5.155, 4.151], [4.307, 3.864, 9.855], [8.971, 10.557, 7.962], [0.781, 1.212, 10.533], [9.087, 3.153, 5.299], [3.421, 7.725, 4.149], [1.224, 7.325, 7.107], [0.609, 2.597, 2.769], [2.556, 10.567, 2.824], [5.83, 10.126, 2.377], [8.652, 7.776, 4.573], [4.4, 0.559, 10.018], [9.017, 7.343, 9.652], [8.74, 4.359, 1.697], [0.739, 4.942, 0.06], [0.347, 5.533, 4.366], [2.782, 8.369, 10.561], [1.514, 0.175, 7.938], [4.224, 8.747, 7.488], [9.123, 3.868, 8.56], [7.684, 1.664, 0.172], [0.153, 7.785, 1.764], [1.479, 3.413, 7.008], [0.218, 9.92, 5.043], [7.02, 10.448, 5.326], [4.019, 1.075, 6.045], [6.003, 6.667, 1.136], [6.651, 6.02, 7.328], [3.517, 5.236, 2.058]], "O": [[9.597, 6.0, 0.443], [7.673, 3.531, 7.106], [6.432, 0.067, 10.481], [9.448, 8.695, 0.712], [8.391, 1.206, 4.841], [5.329, 5.187, 5.92], [5.242, 2.407, 6.871], [1.904, 9.107, 4.132], [4.933, 6.554, 3.175], [6.461, 8.648, 1.201], [3.987, 7.16, 0.918], [3.403, 2.191, 10.353], [5.177, 4.843, 0.733], [8.48, 3.665, 10.501], [9.882, 9.404, 3.197], [4.721, 9.058, 9.628], [0.293, 4.666, 8.882], [7.248, 6.623, 5.376], [4.749, 4.057, 3.305], [3.108, 4.006, 8.131], [10.59, 10.516, 9.194], [7.205, 3.435, 4.326], [7.699, 0.386, 2.075], [8.045, 9.098, 9.08], [7.365, 5.698, 2.371], [9.607, 0.822, 0.672], [1.713, 9.106, 1.532], [4.986, 9.977, 5.904], [4.204, 0.072, 1.314], [1.265, 6.985, 0.255], [8.434, 5.806, 8.324], [3.264, 3.483, 5.649], [3.752, 0.127, 7.935], [1.658, 1.201, 1.628], [7.167, 2.826, 1.718], [0.281, 3.05, 0.623], [2.107, 1.465, 6.466], [1.175, 2.071, 8.744], [0.499, 3.427, 4.737], [2.145, 6.401, 3.247], [4.265, 9.309, 3.326], [7.084, 0.483, 7.25], [8.461, 1.723, 8.872], [5.878, 2.293, 9.497], [6.071, 0.873, 3.883], [2.665, 7.789, 8.597], [10.48, 7.651, 8.394], [6.906, 7.076, 10.088], [1.266, 5.446, 6.283], [2.337, 10.412, 9.954], [3.506, 1.309, 4.048], [5.444, 4.796, 8.374], [0.056, 4.709, 2.373], [8.725, 9.339, 5.96], [5.909, 7.796, 7.572], [0.812, 0.756, 3.892], [9.819, 6.85, 3.177], [2.379, 3.646, 2.787], [9.229, 5.125, 4.984], [3.38, 7.472, 6.087], [7.126, 8.996, 3.875], [10.157, 3.075, 7.017], [9.262, 2.754, 3.024], [10.663, 7.618, 5.411], [2.711, 4.741, 0.245], [1.608, 9.313, 6.659], [10.464, 0.335, 6.695]]}}, "structure_relaxed_by_dft": {"cubic_cell_side_angstrom": 10.681, "positions_angstrom": {"Al": [[7.493, 1.911, 3.293], [4.429, 4.05, 6.91], [3.507, 3.044, 3.953], [6.498, 8.94, 10.051], [6.741, 2.142, 7.857], [9.147, 10.144, 1.734]], "Hf": [[6.257, 5.147, 4.15], [4.287, 3.857, 9.836], [8.961, 10.529, 7.949], [0.803, 1.212, 10.505], [9.073, 3.138, 5.286], [3.408, 7.711, 4.147], [1.217, 7.305, 7.088], [0.607, 2.584, 2.75], [2.554, 10.546, 2.822], [5.817, 10.112, 2.374], [8.641, 7.748, 4.562], [4.396, 0.561, 9.989], [9.002, 7.333, 9.649], [8.714, 4.367, 1.711], [0.731, 4.936, 0.07], [0.356, 5.515, 4.35], [2.77, 8.357, 10.54], [1.51, 0.169, 7.916], [4.229, 8.728, 7.477], [9.114, 3.868, 8.548], [7.68, 1.673, 0.175], [0.166, 7.78, 1.778], [1.475, 3.392, 6.974], [0.206, 9.905, 5.036], [7.009, 10.413, 5.318], [4.02, 1.084, 6.031], [5.985, 6.658, 1.136], [6.648, 5.991, 7.316], [3.508, 5.228, 2.055]], "O": [[9.575, 5.989, 0.464], [7.65, 3.54, 7.102], [6.427, 0.069, 10.451], [9.432, 8.68, 0.709], [8.391, 1.185, 4.821], [5.307, 5.18, 5.912], [5.235, 2.406, 6.878], [1.884, 9.074, 4.114], [4.907, 6.536, 3.178], [6.453, 8.638, 1.201], [3.973, 7.153, 0.92], [3.369, 2.183, 10.326], [5.166, 4.84, 0.729], [8.477, 3.662, 10.494], [9.856, 9.375, 3.187], [4.715, 9.044, 9.611], [0.293, 4.683, 8.869], [7.239, 6.601, 5.382], [4.748, 4.044, 3.289], [3.091, 3.989, 8.113], [10.574, 10.499, 9.183], [7.185, 3.42, 4.328], [7.684, 0.394, 2.07], [8.029, 9.082, 9.07], [7.342, 5.71, 2.384], [9.6, 0.83, 0.68], [1.715, 9.101, 1.517], [4.979, 9.953, 5.891], [4.193, 0.072, 1.305], [1.253, 6.982, 0.247], [8.427, 5.797, 8.32], [3.278, 3.452, 5.629], [3.749, 0.125, 7.915], [1.667, 1.195, 1.623], [7.149, 2.833, 1.725], [0.298, 3.04, 0.619], [2.106, 1.449, 6.438], [1.158, 2.07, 8.709], [0.501, 3.411, 4.728], [2.121, 6.404, 3.226], [4.254, 9.287, 3.316], [7.081, 0.484, 7.234], [8.447, 1.724, 8.856], [5.865, 2.296, 9.488], [6.06, 0.874, 3.892], [2.647, 7.793, 8.575], [10.45, 7.66, 8.37], [6.896, 7.061, 10.074], [1.278, 5.426, 6.256], [2.334, 10.395, 9.923], [3.503, 1.297, 4.03], [5.424, 4.789, 8.366], [0.055, 4.692, 2.36], [8.718, 9.311, 5.951], [5.91, 7.775, 7.562], [0.812, 0.75, 3.883], [9.806, 6.827, 3.169], [2.367, 3.645, 2.787], [9.209, 5.108, 4.957], [3.365, 7.46, 6.082], [7.106, 8.967, 3.861], [10.138, 3.088, 7.0], [9.245, 2.749, 3.022], [10.644, 7.589, 5.4], [2.703, 4.744, 0.241], [1.583, 9.293, 6.629], [10.439, 0.353, 6.683]]}}, "run_times": ["melt and quench on the learned potential PET-MAD-S 1.6, 4 runs (99 to 102 atoms): 5,685 to 7,754 s each on 4 vCPUs (AMD EPYC).", "r²SCAN+rVV10 relaxation in VASP, 6 runs (99 to 102 atoms): 296 to 862 s each on 16 vCPUs (AMD EPYC, Intel Xeon).", "r²SCAN response to a field in VASP, 4 runs (99 to 102 atoms): 905 to 1,608 s each on 16 vCPUs (AMD EPYC, Intel Xeon).", "r²SCAN+rVV10 force constants in VASP, 4 runs (99 to 102 atoms): 499 to 977 s each on 16 vCPUs (AMD EPYC).", "r²SCAN+rVV10 elastic constants in VASP, 6 runs (99 to 102 atoms): 749 to 1,964 s each on 16 vCPUs (AMD EPYC, Intel Xeon).", "HSE06 levels in VASP, 4 runs (99 to 102 atoms): 165 to 291 s each on 16 vCPUs (AMD EPYC, Intel Xeon).", "r²SCAN optical spectrum in VASP, 4 runs (99 to 102 atoms): 588 to 995 s each on 16 vCPUs (AMD EPYC, Intel Xeon).", "melt and quench on the learned potential PET-MAD-S 1.6 (with VASP's single points, to correct its pressure), 2 runs (102 atoms): 5,303 to 6,461 s each on 4 vCPUs (Intel Xeon)."]}